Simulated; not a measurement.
{"formula": "K2BaThO4", "space_group": "P2/m", "property": "effective masses", "method": {"name": "r²SCAN without spin–orbit coupling or phonons, as the bare bands' conductivity masses, averaged over each edge's carriers at 300 K", "program": "The DFT code and BoltzTraP2 26.3.1", "known_error": "We have no test on the bands of thorium, whose masses depend strongly on the functional."}, "notes": ["A carrier's mass is the harmonic mean over directions.", "The distance to the next band is the least at one k-point, among the states within 0.1 eV of the edge.", "In reality an actinide's 5f bands are much changed by spin–orbit coupling and by correlation, which are left out, so the figures for any edge that is made of them are only a rough guide.", "The remaining notes are on the crystal's structure and ground state.", "The gap in r²SCAN is typically 20 to 30% too narrow, by our tests.", "With spin–orbit coupling a gap in r²SCAN is usually too narrow, so it needn't be nearer the real one than the gap without."], "structure": {"cell": {"a": 6.641, "b": 3.757, "c": 6.707, "beta": 110.67}, "sites": [["K", "1a", 0, 0, 0], ["K", "1f", 0, 0.5, 0.5], ["Ba", "1e", 0.5, 0.5, 0], ["Th", "1g", 0.5, 0, 0.5], ["O", "2m", 0.3069, 0, 0.719], ["O", "2n", 0.3031, 0.5, 0.2935]], "relaxed_in": "r²SCAN", "starting_structure": "a calculated one from the Alexandria database"}, "values": {"electron_mass_mₑ": 0.6, "electron_masses_by_direction_mₑ": {"at 3° from the normal to the bc plane": 0.54, "along b": 0.63, "at 3° from c": 0.64}, "electron_density_of_states_mass_mₑ": 0.58, "effective_density_of_conduction_states_at_300_K_per_cm3": 1.1e+19, "conduction_bottom_at": "Γ", "distance_to_the_next_conduction_band_eV": 0.21, "hole_mass_mₑ": 2.7, "hole_masses_by_direction_mₑ": {"at 10° from c": 1.1, "along b": 7.3, "at 10° from the normal to the bc plane": 14}, "hole_density_of_states_mass_mₑ": 4.6, "effective_density_of_valence_states_at_300_K_per_cm3": 2.5e+20, "valence_top_at": "Γ", "distance_to_the_next_valence_band_eV": 0.2}, "ground_state": {"method": "r²SCAN", "program": "dft", "energy_above_hull_meV_per_atom": 28, "magnetic_order": "none"}, "run_times": {"this_property": ["r²SCAN single point with band energies (8 atoms, 54 k-points, bands at 100 k-points): 16 s on 4 vCPUs (Intel Xeon).", "r²SCAN single point with band energies, 4 runs (8 atoms, 54 k-points): from 7 s to 16 s (both of those: bands at 320 k-points) on 16 vCPUs (Intel Xeon), summing to 46 s.", "BoltzTraP2, band interpolation and Boltzmann transport (8 atoms, 5 bands, 613 irreducible k-points): 7 s on 4 vCPUs (Intel Xeon).", "Together these used 14 vCPU-minutes."]}}